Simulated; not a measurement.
{"formula": "CoZn2Al6", "space_group": "P-62m", "property": "magnetic moments under pressure", "method": {"name": "r²SCAN, from cells of slightly less and more volume with the shape and atoms relaxed, at 0 K", "program": "dft", "known_error": "In our tests of r²SCAN on three strongly magnetic metals, the net moment's fall with pressure was within 12% of the measured one in two of them, but three times too small in YFe₂, and in 29 crystals whose d ln m/d ln V was 1 or more, another meta-GGA found no magnetic order in half, and typically differed by a factor of two in the rest."}, "notes": ["The remaining notes are on the crystal's structure and ground state.", "r²SCAN puts the magnetic metals Cr, Fe and Co too low in energy beside many of their compounds, so one that has been made can seem unstable, most of all where that element is among its competing phases.", "r²SCAN can give a metal moments that are too large, or that the real one lacks, and can choose the wrong order."], "caution": "The crystal's structure or ground state is in some doubt; see the notes after the results.", "values": {"log_moment_slope_with_log_volume": 0.3, "hydrostatic_bulk_modulus_GPa": 94.6}, "structure": {"cell": {"a": 7.026, "c": 3.094}, "sites": [["Co", "1a", 0, 0, 0], ["Zn", "2d", "1/3", "2/3", 0.5], ["Al", "3f", 0.3658, 0, 0], ["Al", "3g", 0.7333, 0, 0.5]], "relaxed_in": "r²SCAN", "starting_structure": "a calculated one from the Alexandria database"}, "ground_state": {"method": "r²SCAN", "program": "dft", "energy_above_hull_meV_per_atom": 75, "magnetic_order": "ferromagnetic", "kind_of_order_is_decided_in_this_method": false}, "notes_on_the_results": {"notes": ["With 2% less and more volume (steps of 0.02 in ln V), and the shape and atoms relaxed, in the same magnetic order, the pressure changes by +1.99 and −1.80 GPa, which is a bulk modulus of 94.6 GPa. Each 1% of volume changes a by 0.19% and c by 0.63%.", "The integral of the spin density's size, which is 0.08 μB per atom, changes by −0.30% when squeezed and by +0.88% when stretched, so d ln m/d ln V is 0.30. The net moment changes by +0.011 and −0.005 μB per formula unit.", "The remaining notes are on the crystal's structure and ground state.", "The magnetic order is undecided, since the lowest states are too close to rank with confidence."]}, "run_times": {"this_property": ["r²SCAN relaxation in a fixed cell, 7 runs (9 atoms, 784 k-points, spin-polarised): from 14 s (2 steps) to 42 s (4 steps) on 16 vCPUs (Intel Xeon), summing to 3.1 min."]}}